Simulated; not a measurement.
{"material": "amorphous Nb₅₉Ta₂₄Ge₁₇ oxide", "family": "optical oxide films and glasses", "design": {"base": "Nb", "second": "Ge", "second_percent": 17, "third": "Ta", "third_percent": 24, "fourth": null, "fourth_percent": 0}, "nominal_atomic_percent": {"Ge": 4.98, "Nb": 17.28, "O": 70.72, "Ta": 7.03}, "method": "One cell of this glass, which learned potentials quenched from the melt and DFT then relaxed. One cell's values scatter about the glass's. Springs kept the hot anions from pairing. So fast a quench leaves more disorder than a real glass has, and the composition may really crystallise or unmix. VASP then calculated the cells in r²SCAN+rVV10 at one k-point, without spin. A cell counts as relaxed if no force is over 0.15 eV/Å. A learned potential proposes how the ions follow a strain or a field, and directions in which it slides are pinned. That can leave one cell's modulus a fifth too high. The moduli are Voigt's averages, an upper bound. Neighbours are counted within 1.32 times the cation's usual distance to its three nearest anions, and their means are over the cations. The mean bond length averages each kind of bond's median. The formation energy is from the elements' crystals and molecules, whose runs had their own cutoff and k-meshes, with no correction. The electrons' responses are plain r²SCAN's. The spectrum is of independent electrons on a finer mesh, with the empty bands raised by HSE06's shift. Tauc's line is fitted where α is 30,000 to 200,000 per cm, and no gap is given where it ends well below the cells' lowest transitions. The index is at 633 nm, from ε∞ in a finite field, with that spectrum's dispersion.", "check_against_measurements": {"summary": "Against measurements on dense films and bulk glasses of oxides and oxynitrides, this method's mean error, and its root-mean-square error in a change, were: density 1% low and 5% (45 cases); Young's modulus 18% low and 21% (29 cases); index 1% high and 3% (34 cases); dielectric constant κ 3% low and 37% (76 cases); Tauc gap 13% low and 23% (31 cases, and 1 with no value). Over amorphous materials of all sorts, they were 1% high and 2% for 50 bond lengths, and 1% high and 13% for 53 coordination numbers. No formation energy or thermal conductivity was compared.", "properties": {"density": {"bar": "met", "least_change_taken_as_resolved": "12%"}, "Young's modulus": {"bar": "missed, with an error in a change of 21% (23% among films), against a bar of 11% and 64% for predicting no change", "least_change_taken_as_resolved": "26%"}, "refractive index": {"bar": "missed, with an error in a change of 4.1% among films, against a bar of 3.5% and 19% for predicting no change", "least_change_taken_as_resolved": "7%"}, "dielectric constant κ": {"bar": "missed, with an error in a change of 37% (45% among films), against a bar of 15% and 90% for predicting no change", "least_change_taken_as_resolved": "57%"}, "Tauc gap": {"bar": "missed, with an error in a change of 23%, against a bar of 9% and 39% for predicting no change", "least_change_taken_as_resolved": "26%"}, "mean bond length": {"bar": "missed, with an error in a change of 2.7% among films, against a bar of 2% and 22% for predicting no change", "least_change_taken_as_resolved": "4%"}, "mean coordination number": {"bar": "missed, with an error in a change of 13% (15% among films), against a bar of 10% and 69% for predicting no change", "least_change_taken_as_resolved": "17%"}}}, "atoms_in_the_cell": {"Ge": 5, "Nb": 17, "O": 70, "Ta": 7}, "density_g_per_cm3": 4.86, "youngs_modulus_gpa": 73.251, "mean_coordination": 5.276, "mean_bond_length_angstrom": 1.92, "formation_energy_ev_per_atom": -2.705, "bulk_modulus_gpa": 57.734, "shear_modulus_gpa": 28.424, "failures": [], "structure_from_the_learned_potential": {"cubic_cell_side_angstrom": 11.405, "positions_angstrom": {"Ge": [[2.24, 3.973, 1.294], [6.484, 2.388, 1.468], [1.33, 9.618, 3.579], [9.687, 9.425, 6.642], [3.659, 0.365, 3.878]], "Nb": [[6.186, 10.85, 2.54], [5.922, 2.68, 7.842], [4.898, 4.95, 3.469], [4.82, 7.779, 0.995], [8.729, 1.705, 9.534], [2.107, 9.937, 0.02], [0.446, 6.486, 11.072], [9.712, 5.474, 8.681], [9.684, 10.681, 4.007], [10.132, 2.751, 3.448], [2.468, 6.977, 5.415], [2.336, 1.893, 8.488], [6.206, 5.809, 9.977], [7.588, 9.724, 10.692], [7.853, 4.989, 5.626], [6.774, 10.95, 5.762], [1.609, 10.016, 7.682]], "O": [[8.786, 3.918, 9.486], [0.859, 2.95, 1.04], [11.31, 10.798, 11.376], [1.562, 5.372, 5.014], [3.632, 1.171, 9.68], [11.168, 9.908, 7.426], [6.285, 9.394, 6.571], [9.256, 5.503, 6.834], [6.863, 9.422, 9.059], [9.163, 8.805, 11.057], [7.022, 10.626, 0.941], [9.615, 3.917, 1.967], [2.873, 10.242, 4.045], [9.05, 3.937, 4.549], [0.17, 10.819, 4.138], [5.643, 1.451, 0.256], [1.069, 9.533, 1.852], [6.598, 5.256, 4.14], [10.623, 4.999, 10.933], [8.512, 11.339, 10.236], [0.708, 8.464, 10.97], [4.087, 4.062, 4.987], [10.78, 7.236, 1.196], [0.998, 1.538, 9.639], [1.969, 0.494, 0.694], [6.504, 1.064, 6.683], [5.496, 7.086, 8.681], [7.634, 5.418, 0.016], [1.892, 3.255, 6.772], [10.101, 2.283, 10.894], [4.35, 0.501, 2.256], [4.777, 6.402, 2.253], [10.548, 1.295, 2.001], [5.237, 11.281, 4.55], [10.591, 6.896, 9.413], [8.733, 10.846, 6.108], [5.274, 9.193, 2.308], [9.462, 1.166, 4.292], [7.792, 2.697, 0.365], [9.912, 8.992, 4.959], [9.533, 1.478, 8.048], [6.81, 1.773, 9.174], [8.847, 8.36, 7.634], [7.865, 6.485, 8.959], [2.659, 3.691, 9.216], [7.531, 10.429, 3.886], [2.854, 6.106, 7.126], [5.765, 4.259, 9.081], [2.86, 4.2, 2.908], [2.084, 9.954, 9.467], [11.4, 4.695, 8.111], [4.235, 2.286, 7.486], [5.581, 3.696, 2.196], [2.138, 0.327, 7.223], [1.706, 5.535, 0.719], [6.362, 8.257, 11.404], [0.412, 3.076, 4.069], [1.722, 6.297, 9.612], [1.298, 8.043, 4.268], [7.054, 6.706, 6.235], [3.883, 10.544, 11.346], [3.406, 2.948, 0.492], [2.776, 1.704, 4.448], [3.089, 8.306, 0.586], [6.942, 1.305, 2.723], [6.911, 3.752, 6.557], [2.372, 8.704, 6.673], [4.011, 6.713, 4.604], [4.84, 6.165, 11.135], [9.71, 9.9, 2.298]], "Ta": [[2.226, 3.521, 4.914], [9.008, 4.17, 0.188], [1.833, 5.036, 8.258], [3.825, 1.122, 0.14], [0.084, 1.339, 0.402], [10.644, 9.072, 0.814], [6.945, 7.84, 7.726]]}}, "structure_relaxed_by_dft": {"cubic_cell_side_angstrom": 11.394, "positions_angstrom": {"Ge": [[2.25, 3.963, 1.273], [6.468, 2.4, 1.451], [1.319, 9.603, 3.588], [9.677, 9.439, 6.648], [3.659, 0.364, 3.875]], "Nb": [[6.206, 10.865, 2.531], [5.902, 2.7, 7.849], [4.89, 4.952, 3.476], [4.823, 7.801, 1.012], [8.708, 1.71, 9.53], [2.111, 9.896, 0.027], [0.458, 6.492, 11.012], [9.68, 5.486, 8.71], [9.672, 10.677, 3.994], [10.133, 2.715, 3.435], [2.492, 6.978, 5.419], [2.335, 1.898, 8.508], [6.188, 5.819, 9.99], [7.585, 9.715, 10.662], [7.867, 4.962, 5.616], [6.764, 10.942, 5.767], [1.632, 10.018, 7.678]], "O": [[8.765, 3.916, 9.477], [0.871, 2.934, 1.032], [11.288, 10.778, 11.36], [1.572, 5.374, 5.032], [3.627, 1.149, 9.679], [11.178, 9.899, 7.415], [6.28, 9.361, 6.533], [9.223, 5.461, 6.863], [6.85, 9.409, 9.032], [9.153, 8.793, 11.028], [7.06, 10.594, 0.946], [9.603, 3.889, 1.972], [2.886, 10.215, 4.005], [9.05, 3.902, 4.545], [0.175, 10.825, 4.141], [5.658, 1.398, 0.262], [1.046, 9.501, 1.857], [6.584, 5.211, 4.143], [10.609, 4.985, 10.866], [8.515, 11.321, 10.201], [0.714, 8.458, 10.943], [4.09, 4.04, 4.993], [10.76, 7.212, 1.163], [0.996, 1.523, 9.686], [1.978, 0.459, 0.713], [6.42, 1.022, 6.737], [5.488, 7.072, 8.669], [7.647, 5.44, 0.026], [1.877, 3.279, 6.78], [10.077, 2.279, 10.901], [4.352, 0.522, 2.251], [4.835, 6.422, 2.257], [10.554, 1.274, 2.01], [5.242, 11.285, 4.537], [10.577, 6.928, 9.429], [8.717, 10.861, 6.131], [5.262, 9.212, 2.301], [9.433, 1.162, 4.311], [7.76, 2.72, 0.329], [9.891, 9.001, 4.955], [9.505, 1.514, 8.027], [6.792, 1.798, 9.183], [8.849, 8.332, 7.614], [7.855, 6.497, 8.96], [2.589, 3.69, 9.261], [7.523, 10.426, 3.885], [2.901, 6.118, 7.124], [5.754, 4.266, 9.082], [2.838, 4.213, 2.903], [2.1, 9.951, 9.474], [11.38, 4.777, 8.072], [4.191, 2.349, 7.517], [5.546, 3.69, 2.177], [2.133, 0.346, 7.223], [1.714, 5.514, 0.668], [6.341, 8.257, 11.376], [0.425, 3.068, 4.049], [1.712, 6.316, 9.544], [1.29, 8.03, 4.29], [7.055, 6.681, 6.215], [3.907, 10.502, 11.341], [3.428, 2.926, 0.496], [2.766, 1.694, 4.464], [3.058, 8.275, 0.608], [6.969, 1.329, 2.711], [6.912, 3.722, 6.546], [2.414, 8.723, 6.666], [4.019, 6.674, 4.578], [4.82, 6.159, 11.142], [9.694, 9.875, 2.291]], "Ta": [[2.224, 3.523, 4.901], [9.009, 4.172, 0.193], [1.837, 5.021, 8.202], [3.828, 1.088, 0.157], [0.099, 1.322, 0.378], [10.624, 9.056, 0.816], [6.931, 7.831, 7.699]]}}, "run_times": ["melt and quench on the learned potential PET-MAD-S 1.6 (with VASP's single points, to correct its pressure), 6 runs (99 atoms): 8,221 to 9,141 s each on 4 vCPUs (AMD EPYC).", "r²SCAN+rVV10 relaxation in VASP, 6 runs (99 atoms): 835 to 2,676 s each on 16 vCPUs (AMD EPYC, Intel Xeon).", "r²SCAN response to a field in VASP, 4 runs (99 atoms): 2,319 to 5,296 s each on 16 vCPUs (AMD EPYC, Intel Xeon).", "r²SCAN response to a field in VASP (again, by damped steps, as the Born charges had missed their sum rule), 2 runs (99 atoms): 3,129 to 4,460 s each on 16 vCPUs (AMD EPYC, Intel Xeon).", "r²SCAN+rVV10 force constants in VASP, 4 runs (99 atoms): 830 to 2,583 s each on 16 vCPUs (AMD EPYC).", "r²SCAN+rVV10 elastic constants in VASP, 6 runs (99 atoms): 1,465 to 4,673 s each on 16 vCPUs (AMD EPYC, Intel Xeon).", "HSE06 levels in VASP, 4 runs (99 atoms): 260 to 458 s each on 16 vCPUs (AMD EPYC, Intel Xeon).", "r²SCAN optical spectrum in VASP, 4 runs (99 atoms): 718 to 1,378 s each on 16 vCPUs (AMD EPYC, Intel Xeon)."]}